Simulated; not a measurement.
{"formula": "V5O9", "space_group": "P-1", "property": "relaxed structure and ground state", "method": {"name": "BEEF-vdW", "program": "VASP 6.6.1", "in_general": "The crystal is relaxed with density functional theory in VASP, a plane-wave PAW code, using BEEF-vdW, a nonlocal van der Waals functional that was trained on molecules, solids and surfaces, with spin. DFT starts from a learned potential's guess (PET-MAD or PET-OMat) where that lies near the starting structure, and from the starting structure too where the guess goes far. A few collinear magnetic orders are tried wherever a moment survives, and the relaxation keeps the starting symmetry unless such an order lowers it. All this is at 0 K, for perfectly ordered crystals, without zero-point energy, spin–orbit coupling or a Hubbard U. VASP gives the energies, forces and stresses, and our own optimiser moves the atoms and the cell, with the stress corrected for the finite cutoff.", "caveats": ["The ground state's runs didn't search the filling of the open d or f shell, so a state of lower energy, perhaps with a gap, may have been missed."]}, "values": {"volume_Å3_per_atom": 10.31, "density_g_per_cm3": 4.59, "formation_energy_eV_per_atom": -2.352, "band_gap_eV": 0.0, "magnetic_order": "ferromagnetic", "net_spin_moment_μB_per_formula_unit": 7.0, "largest_atomic_spin_moment_μB": 1.31}, "structure": {"cell": {"a": 5.537, "b": 7.072, "c": 8.446, "alpha": 69.37, "beta": 75.15, "gamma": 70.81}, "sites": [["V", "1a", 0, 0, 0], ["V", "1c", 0, 0.5, 0], ["V", "2i", 0.2806, 0.1735, 0.5804], ["V", "2i", 0.2792, 0.6753, 0.577], ["V", "2i", 0.3437, 0.6664, 0.2018], ["V", "2i", 0.3453, 0.1595, 0.2061], ["O", "2i", 0.0275, 0.6863, 0.7591], ["O", "2i", 0.0595, 0.706, 0.4214], ["O", "2i", 0.0912, 0.6933, 0.0778], ["O", "2i", 0.2578, 0.9647, 0.1391], ["O", "2i", 0.2862, 0.9935, 0.7984], ["O", "2i", 0.3113, 0.9699, 0.4605], ["O", "2i", 0.3738, 0.3471, 0.9786], ["O", "2i", 0.4108, 0.3519, 0.3216], ["O", "2i", 0.4162, 0.367, 0.6332]], "relaxed_in": "BEEF-vdW", "starting_structure": "a measured one from the Crystallography Open Database", "before_relaxation": {"space_group": "P-1", "cell": {"a": 5.472, "b": 7.002, "c": 8.352, "alpha": 69.5, "beta": 75.09, "gamma": 71.01}, "sites": [["V", "1a", 0, 0, 0], ["V", "1c", 0, 0.5, 0], ["V", "2i", 0.2776, 0.1763, 0.5753], ["V", "2i", 0.2829, 0.6731, 0.5795], ["V", "2i", 0.3466, 0.6634, 0.203], ["V", "2i", 0.35, 0.1549, 0.208], ["O", "2i", 0.0272, 0.6879, 0.7593], ["O", "2i", 0.063, 0.7005, 0.4184], ["O", "2i", 0.085, 0.6939, 0.0793], ["O", "2i", 0.2566, 0.9657, 0.1373], ["O", "2i", 0.2822, 0.9892, 0.8004], ["O", "2i", 0.3109, 0.9667, 0.4596], ["O", "2i", 0.3743, 0.3509, 0.977], ["O", "2i", 0.4056, 0.3499, 0.3226], ["O", "2i", 0.4173, 0.3655, 0.6333]]}}, "measured": ["Measured at an unlisted temperature: a = 5.472 Å, b = 7.002 Å, c = 8.352 Å, α = 69.50°, β = 75.09° and γ = 71.01° (Journal of Solid State Chemistry, 1991; COD 1008536). The relaxed volume is 3.2% larger. In the measured cell, the relaxed fractional coordinates put every atom within 0.05 Å of its measured place."], "notes_on_the_results": {"notes": ["Relaxed V₅O₉: space group P-1, 28 atoms in the primitive cell, 10.31 Å³ per atom, 4.59 g/cm³", "Neighbours: V1, V2, V3, V4, V5 and V6 have 6 O at 1.79 to 2.18 Å [VO₆ octahedron, uneven bonds, angles 76 to 106°]. O1, O2, O3, O5 and O7 have 3 V at 1.79 to 2.14 Å. O4 has 3 V (1 at 1.89, 1 at 1.91 and 1 at 1.97 Å). O6 and O9 have 4 V at 1.98 to 2.14 Å. O8 has 4 V at 2.03 to 2.18 Å. The shortest V–V distance is 2.81 Å.", "Formation energy: −2.352 eV per atom, from bcc V (space group Im-3m) and O₂ molecules.", "Magnetism: ferromagnetic, with a net moment of 7.00 μB per formula unit (μ₀M = 0.565 T). The moments within atomic spheres, whose radii are about 0.4 of each atom's shortest bond and so grow with it, are V1 1.27, V2 1.31, V3 0.94, V4 1.08, V5 1.12, V6 1.23, O1 −0.10, O2 −0.09, O3 −0.08, O4 −0.10, O5 −0.09, O6 −0.04, O7 −0.09, O8 −0.03, O9 −0.03 μB.", "This is the lowest state found from 24 collinear starts (one more did not converge). On the structure relaxed from parallel spins, rougher runs with fewer k-points give the states these energies in meV per V, by the share of pairs that are opposed: parallel, 0; all of V3–V4 at 2.81 Å, none of V1–V5 at 2.82 Å, none of V3–V6 at 2.97 Å, none of V4–V5 at 3.03 Å, all of V3–V4 at 3.38 Å, none of V2–V4 at 3.46 Å, none of V4–V6 at 3.50 Å and all of V2–V3 at 5.03 Å, +32; parallel (0.9 to 1.3 μB on only 9/10 of the V), +44. With each relaxed and with the full k-points, the best other state lies 24 meV per V higher. The list leaves out further states, from +46 up.", "Band gap (BEEF-vdW): none, so it is a metal. The density of states at the Fermi level, averaged over about 0.1 eV, is 0.44 per eV per atom. Its spin polarisation is 100%, in favour of the majority spin. It is a half-metal: the minority spin has a gap of 2.86 eV, with the Fermi level 2.38 eV above the gap's lower edge."]}, "run_times": {"this_calculation": ["The learned potential PET-OMat, first guess at the structure, which DFT may not use (28 atoms): 11 s on 4 vCPUs (AMD EPYC).", "VASP, BEEF-vdW single point, 30 runs: from 5.2 min (28 atoms, 60 k-points, light settings) to 2.9 h (56 atoms, 30 k-points, spin-polarised, light settings) on 32 vCPUs, summing to 18 h.", "The learned potential PET-OMat, finite-difference Hessian to precondition DFT's relaxation, 3 runs: from 16 s (28 atoms) to 19 s (56 atoms) on 4 vCPUs (AMD EPYC), summing to 53 s.", "VASP, BEEF-vdW relaxation, 3 runs (spin-polarised): from 84 min (28 atoms, 80 k-points, 9 steps) to 7.8 h (56 atoms, 40 k-points, 10 steps) on 32 vCPUs (AMD EPYC), summing to 17 h.", "VASP, BEEF-vdW single point, with its SCF unconverged, 2 runs (28 atoms, 60 k-points, spin-polarised, light settings): 74 min to 2.1 h each on 32 vCPUs (AMD EPYC).", "VASP, check of an input that wasn't run, unfinished: 2 s on 32 vCPUs (AMD EPYC).", "VASP, BEEF-vdW single point with band energies (28 atoms, 168 k-points, bands at 286 k-points, spin-polarised): 1.9 h on 32 vCPUs (AMD EPYC).", "Together these used 1288 vCPU-hours."]}}